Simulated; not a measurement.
{"formula": "PbTaS2", "space_group": "P6_3/mmc", "property": "electric field gradients and quadrupole couplings", "method": {"name": "r²SCAN", "program": "dft", "known_error": "In our tests on 74 crystals, 83 quadrupole couplings of various elements lay typically 10% from the measured ones, and within 25% four times in five, though small ones can be far off."}, "notes": ["The gradients are for atoms at rest. Vzz is the tensor's principal value of largest size. A coupling is the size of eQVzz/h, for the isotope's tabulated quadrupole moment Q (Stone, IAEA, INDC(NDS)-0833, 2021).", "Spin–orbit coupling is left out, which can move the gradients at and beside Pb and Ta. In our tests it moved some heavy elements' by next to nothing, and Bi's in Bi₂Se₃ by over half.", "We haven't compared a gradient at Pb with measurement, so the known error doesn't cover it."], "caution": "Some of these results are doubtful; see the notes after them.", "values": {"sites": {"Pb": {"Vzz_1e21_V_per_m2": 44.4, "asymmetry": 0.0}, "Ta": {"Vzz_1e21_V_per_m2": -9.86, "asymmetry": 0.0, "isotope": "181Ta", "quadrupole_coupling_size_MHz": 756, "highest_NQR_line_MHz": 162}, "S": {"Vzz_1e21_V_per_m2": 0.99, "asymmetry": 0.0, "Vzz_axis": "along c", "isotope": "33S", "quadrupole_coupling_size_MHz": 1.66, "highest_NQR_line_MHz": 0.831}}}, "structure": {"cell": {"a": 3.362, "c": 17.92}, "sites": [["Pb", "2a", 0, 0, 0], ["Ta", "2c", "1/3", "2/3", 0.25], ["S", "4e", 0, 0, 0.1642]], "relaxed_in": "r²SCAN", "starting_structure": "a calculated one from the Materials Project"}, "ground_state": {"method": "r²SCAN", "program": "dft", "energy_above_hull_meV_per_atom": 0, "magnetic_order": "none"}, "notes_on_the_results": {"notes": ["By Löwdin's projections, S's p orbital along the axis of Vzz holds 1.50 electrons, and the two across it 1.51 each on average. These counts move charge from anions to cations, so they compare only between sites with like neighbours, and to about 0.03 electron. In our tests an imbalance of under 0.2 electron followed the gradient poorly.", "At Pb and Ta, a coarser mesh of k-points may change the gradient by up to a quarter, or by 0.04 × 10²¹ V/m² where it is small."]}, "run_times": {"this_property": ["r²SCAN single point with electric field gradients (8 atoms, 2,880 k-points): 6 s on 16 vCPUs (AMD EPYC).", "r²SCAN single point with electric field gradients (8 atoms, 1,444 k-points): 15 s on 4 vCPUs (AMD EPYC).", "r²SCAN single point (8 atoms, 675 k-points): 13 s on 4 vCPUs (AMD EPYC).", "Together these used 3.5 vCPU-minutes."]}}